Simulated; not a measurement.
{"formula": "V2O5", "space_group": "Pnma", "property": "point defect", "of": {"defect": "interstitial H"}, "method": {"name": "HSE06 supercell at one k-point, with the atoms held where r²SCAN+rVV10 left them after a search in PBEsol, and corrected for its size", "program": "VASP 6.6.1, with our DFT code for the band gap and the permittivities, and pydefect 0.10.1 for the correction", "known_error": "This sort of defect wasn't checked systematically, but donors' levels deeper than 0.1 eV were 0.3 eV from measured ones on average, and anion vacancies' 0.5 eV."}, "notes": ["Charges from +1 to −1 were calculated, in a supercell of 84 atoms whose images lie 9.8 Å apart. There, at one mean-value k-point, away from Γ, VASP relaxed eleven defect structures with PBEsol, and then, with r²SCAN+rVV10, the best at each charge that the defect held. A relaxation stops, often at its first step in the second functional, once it is predicted to gain under 4 meV more in the first or 8 meV in the second, and that gain is counted. One that runs out of steps may have up to 50 meV left. The size correction (after Kumagai and Oba) uses a static permittivity of 7 to 21 by axis.", "Only its likeliest places were calculated, so a lower one may have been missed. Only the nearest neighbours are listed, so longer bonds may be left out.", "In such a compound of V, HSE06's gap may be too wide as well as too narrow, and the levels' depths err with it.", "The remaining notes are on the crystal's structure and ground state.", "In our tests on thirteen oxides of pentavalent V, the gap in r²SCAN was from 13% narrower than the measured one to 30% wider, and more often wider."], "caution": "Some of these results are doubtful; see the notes after them.", "values": {"host_band_gap_eV": 3.56, "stable_charges": [1, 0], "transition_levels": [{"charges": "+1/0", "above_valence_band_eV": 2.71, "below_conduction_band_eV": 0.85}]}, "structure": {"cell": {"a": 9.897, "b": 3.555, "c": 9.849}, "sites": [["V", "4c", 0.0703, 0.25, 0.1064], ["V", "4c", 0.374, 0.25, 0.0168], ["O", "4c", 0.0711, 0.25, 0.5372], ["O", "4c", 0.2441, 0.25, 0.1437], ["O", "4c", 0.2882, 0.25, 0.8826], ["O", "4c", 0.4359, 0.25, 0.544], ["O", "4c", 0.4955, 0.25, 0.2523]], "relaxed_in": "r²SCAN+rVV10", "starting_structure": "a calculated one from the Materials Project"}, "ground_state": {"method": "r²SCAN+rVV10", "program": "our DFT code", "energy_above_hull_meV_per_atom": 26, "magnetic_order": "none"}, "notes_on_the_results": {"notes": ["VASP then ran HSE06 on two of the defect's structures and on the perfect cell, with the atoms held. Those are the states that were stable in r²SCAN or might become so, and the hybrid hasn't tested any other charge. The valence-band top is the perfect cell's highest level, moved by r²SCAN's step from its k-point to the true top, and the gap of 3.6 eV is HSE06's by our DFT code.", "As the Fermi level rises through the gap, the defect's charge goes from +1 to 0. (+1/0) lies 2.71 eV above the valence-band top and 0.85 eV below the conduction-band bottom. No negative state was found to be stable in the gap.", "Counting from the valence-band top, the study from r²SCAN+rVV10's energies, in the same gap, has (+1/0) at 2.70 eV.", "At a charge of +1, it has 1 O at 1.03 Å. At a charge of 0, with one unpaired electron and 64% of the atoms' spin on one V, it has 1 O at 1.00 Å.", "At a charge of 0, HSE06 leaves a force of 1.6 eV/Å, net of any in the perfect cell, on an atom, so that state might gain up to some tenths of an eV by relaxing.", "The remaining notes are on the crystal's structure and ground state.", "The crystal lies 26 meV per atom above another structure of this formula, one from our own calculations in space group P4/n."]}, "run_times": {"this_property": ["Our DFT code, r²SCAN single point (28 atoms, 32 k-points): 16 s on 4 vCPUs (AMD EPYC).", "Our DFT code, r²SCAN single point (28 atoms, 108 k-points): 9 s on 16 vCPUs (AMD EPYC).", "Our DFT code, r²SCAN single point with band energies, 3 runs (28 atoms, 32 k-points): from 8 s (bands at 30 k-points) to 13 s (bands at 67 k-points) on 16 vCPUs (AMD EPYC), summing to 29 s.", "Our DFT code, r²SCAN single point with band energies (28 atoms, 72 k-points, bands at 4 k-points): 19 s on 4 vCPUs (AMD EPYC).", "Our DFT code, HSE06 single point with band energies (28 atoms, 32 k-points, bands at 2 k-points): 3.0 min on 16 vCPUs (AMD EPYC).", "Our DFT code, r²SCAN DFPT Γ-point phonons, permittivity and Born charges with their ground state (28 atoms, 40 k-points, further k-points of its own for the field's response): 83 s on 16 vCPUs (AMD EPYC).", "pydefect, finite-size charge corrections, 12 runs: 2 to 3 s each on 4 vCPUs, summing to 30 s.", "Its runs, timed or not, include those on the perfect crystal, and the semilocal search for the defect's structures."]}}